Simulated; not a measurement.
{"material": "amorphous Ti₆₀Sc₂₆Si₁₄ oxide", "family": "amorphous high-κ oxides", "design": {"base": "Ti", "second": "Si", "second_percent": 14, "third": "Sc", "third_percent": 26, "fourth": null, "fourth_percent": 0, "nitrogen": 0}, "nominal_atomic_percent": {"O": 65.16, "Sc": 9.06, "Si": 4.88, "Ti": 20.91}, "method": "The learned potential PET-MAD-S 1.6 cooled 6 melts of about 100 atoms (starting temperature 2700 to 3500 K) at 60 to 78 K/ps, with its pressure corrected to DFT's, to 45% of their starting temperature, and then to 300 K in a few ps. r²SCAN+rVV10 then relaxed each glass's atoms and volume at 0 K. Springs kept the hot anions from pairing. So fast a quench leaves more disorder than a real glass has, and the composition may really crystallise or unmix. VASP then calculated the cells in r²SCAN+rVV10 at one k-point, without spin. A cell counts as relaxed if no force is over 0.15 eV/Å. A learned potential proposes how the ions follow a strain or a field, and directions in which it slides are pinned. That can leave one cell's modulus a fifth too high. The moduli are Voigt's averages, an upper bound. Neighbours are counted within 1.32 times the cation's usual distance to its three nearest anions, and their means are over the cations. The mean bond length averages each kind of bond's median. The formation energy is from the elements' crystals and molecules, whose runs had their own cutoff and k-meshes, with no correction. The electrons' responses are plain r²SCAN's. The spectrum is of independent electrons on a finer mesh, with the empty bands raised by HSE06's shift. Tauc's line is fitted where α is 30,000 to 200,000 per cm, and no gap is given where it ends well below the cells' lowest transitions. The index is at 633 nm, from ε∞ in a finite field, with that spectrum's dispersion.", "check_against_measurements": {"summary": "Against measurements on dense films and bulk glasses of oxides and oxynitrides, this method's mean error, and its root-mean-square error in a change, were: density 1% low and 5% (45 cases); Young's modulus 18% low and 21% (29 cases); index 1% high and 3% (34 cases); dielectric constant κ 3% low and 37% (76 cases); Tauc gap 13% low and 23% (31 cases, and 1 with no value). Over amorphous materials of all sorts, they were 1% high and 2% for 50 bond lengths, and 1% high and 13% for 53 coordination numbers. No formation energy or thermal conductivity was compared.", "properties": {"density": {"bar": "met", "least_change_taken_as_resolved": "12%"}, "Young's modulus": {"bar": "missed, with an error in a change of 21% (23% among films), against a bar of 11% and 64% for predicting no change", "least_change_taken_as_resolved": "26%"}, "refractive index": {"bar": "missed, with an error in a change of 4.1% among films, against a bar of 3.5% and 19% for predicting no change", "least_change_taken_as_resolved": "7%"}, "dielectric constant κ": {"bar": "missed, with an error in a change of 37% (45% among films), against a bar of 15% and 90% for predicting no change", "least_change_taken_as_resolved": "57%"}, "Tauc gap": {"bar": "missed, with an error in a change of 23%, against a bar of 9% and 39% for predicting no change", "least_change_taken_as_resolved": "26%"}, "mean bond length": {"bar": "missed, with an error in a change of 2.7% among films, against a bar of 2% and 22% for predicting no change", "least_change_taken_as_resolved": "4%"}, "mean coordination number": {"bar": "missed, with an error in a change of 13% (15% among films), against a bar of 10% and 69% for predicting no change", "least_change_taken_as_resolved": "17%"}}}, "density_g_per_cm3": {"mean": 3.613, "standard_error": 0.025, "cells": 6}, "youngs_modulus_gpa": {"mean": 114.257, "standard_error": 3.727, "cells": 6}, "refractive_index": {"mean": 2.166, "standard_error": 0.005, "cells": 4}, "static_dielectric_constant": {"mean": 19.541, "standard_error": 0.254, "cells": 4}, "tauc_gap_ev": {"mean": 4.343, "standard_error": 0.028, "cells": 4}, "mean_coordination": {"mean": 5.486, "standard_error": 0.05, "cells": 6}, "mean_bond_length_angstrom": {"mean": 1.954, "standard_error": 0.004, "cells": 6}, "formation_energy_ev_per_atom": {"mean": -3.367, "standard_error": 0.005, "cells": 6}, "reuss_lower_bound_on_youngs_modulus_gpa": 103.673, "neighbours": {"O": {"Sc": {"number": 0.847, "median_distance_angstrom": 2.127}, "Si": {"number": 0.31, "median_distance_angstrom": 1.629}, "Ti": {"number": 1.774, "median_distance_angstrom": 1.927}}, "Sc": {"O": {"number": 6.167, "median_distance_angstrom": 2.127}}, "Si": {"O": {"number": 4.067, "median_distance_angstrom": 1.629}}, "Ti": {"O": {"number": 5.532, "median_distance_angstrom": 1.927}}}, "spectrum": {"note": "Near and below the gap it includes the defect states that so fast a quench leaves.", "photon_energy_ev": [3.3, 3.8, 4.3, 4.8, 5.3, 5.8, 6.3, 6.8, 7.3], "epsilon_2": [0.0, 0.0, 0.049, 0.812, 3.156, 4.81, 5.216, 4.972, 4.999]}, "notes_on_the_results": {"remarks": ["HSE06's highest filled and lowest empty levels at Γ, which may be a defect's, lie 4.15, 4.04, 4.47, 4.44 eV apart in the cells. It puts the six levels on each side of the gap 1.21 eV further apart, on average, than r²SCAN does.", "Tauc's line is fitted to the cells' mean r²SCAN spectrum of independent electrons, raised by that much, where α is 30,000 to 200,000 cm⁻¹. α first reaches 10,000 cm⁻¹ at 4.45 eV and 100,000 cm⁻¹ at 4.90 eV.", "The cells' own indices are 2.151, 2.166, 2.169, 2.177, and those cells' mean density is 3.606 g/cm³."]}, "run_times": ["melt and quench on the learned potential PET-MAD-S 1.6 (with VASP's single points, to correct its pressure), 6 runs (98 to 103 atoms): 6,003 to 6,558 s each on 4 vCPUs (AMD EPYC).", "r²SCAN+rVV10 relaxation in VASP, 6 runs (98 to 103 atoms): 325 to 3,846 s each on 16 vCPUs (AMD EPYC, Intel Xeon).", "r²SCAN response to a field in VASP, 4 runs (98 to 103 atoms): 1,005 to 1,539 s each on 16 vCPUs (AMD EPYC, Intel Xeon).", "r²SCAN+rVV10 force constants in VASP, 4 runs (98 to 103 atoms): 677 to 1,040 s each on 16 vCPUs (AMD EPYC, Intel Xeon).", "r²SCAN+rVV10 elastic constants in VASP, 6 runs (98 to 103 atoms): 1,227 to 2,166 s each on 16 vCPUs (AMD EPYC, Intel Xeon).", "HSE06 levels in VASP, 4 runs (98 to 103 atoms): 238 to 382 s each on 16 vCPUs (AMD EPYC, Intel Xeon).", "r²SCAN optical spectrum in VASP, 4 runs (98 to 103 atoms): 496 to 656 s each on 16 vCPUs (AMD EPYC, Intel Xeon)."]}